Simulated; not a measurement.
{"title": "Selective deposition: binding and first reactions of SiMe₂(nBu)(NMe₂) [butyl(dimethylamino)dimethylsilane] on methylated amorphous SiO₂ (a model of SiOCH), with 2.8 Si–CH₃ and 1.4 OH per nm²", "notation": "A star marks what is bound to the surface. Me is methyl, nBu is butyl and NMe₂ is dimethylamido.", "series": [{"series": "Selective deposition: SiMe₂(nBu)(NMe₂) [butyl(dimethylamino)dimethylsilane] on each surface", "what_changes": "the surface"}, {"series": "Selective deposition: each inhibitor on methylated amorphous SiO₂ (a model of SiOCH), with 2.8 Si–CH₃ and 1.4 OH per nm²", "what_changes": "the inhibitor"}], "method": {"slab": "The slab was cut from a glass that the learned potential PET-MAD-S 1.6 quenched from the melt, and that r²SCAN+rVV10 relaxed to zero stress. Its lower part is held, and the cut bonds there are capped with H or OH. That potential chose which silanols to condense, and CH₃ then took the place of four of the six OH that were left. One OH lies in the open, and the other is sheltered, on a Si that also bears a CH₃. r²SCAN+rVV10 relaxed that, and found none of a learned potential's annealed forms lower. For this record DFT relaxed all but the 34 held atoms of the slab's 109 (Si₂₉C₄H₂₀O₅₆), in a periodic cell of 12.05 by 12.04 Å at 91° (1.45 nm²) that is 35 Å high.", "dft": "Plane-wave PAW DFT, with a cutoff of 540 eV (around which the plane waves fade out), the Γ point alone, Gaussian smearing of 0.01 eV and a dipole correction. Each gas is one molecule in a box, at the same cutoff. Structures were converged on r²SCAN+rVV10's own forces, to 0.03 eV/Å unless a doubt says otherwise, by our optimiser, in which a learned potential only chooses the next point. Each energy is then a single point with a search for lower electronic states, magnetic ones included. The values in HSE06-D3(BJ), optB88-vdW, rev-vdW-DF2 and ωB97M-V are such single points on r²SCAN+rVV10's structures, and not those methods' own minima or saddles.", "search_for_poses": "Poses of the whole molecule were proposed by the learned potential PET-MAD-S 1.6.0 and another learned potential, from 240 starts and by brief heating. DFT relaxed 6 of the lowest. The bound state is the lowest that stayed whole, of those and of the reactions' own starts, and a lower one may exist.", "search_for_reactions": "The sorts of reaction were chosen by rule, from the molecule's groups and the face's sites. Each was searched with the potential PET-MAD (PET-MAD-S 1.6, learned from r²SCAN without spin), with D3(BJ) added, from many docked starts at a few sites of each kind and from the lowest poses, by climbing from half-made bonds and by driving them. A second search with a learned potential proposed further paths. DFT followed the likeliest paths of the likeliest sorts, going by their tops and by how firmly their products are held. A product is its own path's, and a lower one may lie at another site. A saddle has a negative curvature in DFT, and was followed down on both sides. No barrier was searched for between the gas, the bound state and a path's own start. A lower path, or another reaction altogether, may exist.", "warnings": "The optimiser's points go through the program's interface for dynamics, which can warn of a trajectory's energy whenever the search jumps to an unrelated structure. A real change of electronic state at a given structure shows against its single point, and is then listed as a doubt.", "states": "All of these are r²SCAN+rVV10's, unless a key names another method. An atom's number is its place in the cell, and a bonded neighbour is any atom within about 1.3 times the sum of the covalent radii, which at a saddle can be a mere contact. Energies count from the surface before the step, with any arriving gas far away. An imaginary wavenumber is from DFT's curvature along a direction that the optimiser's model gave, so its size is a lower limit. A slab's gap and edges are those of the whole thin slab at its k-points, surface states and underside included, so they aren't the material's own. Where a molecule has no bound empty level, its LUMO is a state of its box. The dipole is the whole cell's, and is positive where its positive end is on top. Lists of vibrations hold the other atoms still, and so can give a smaller imaginary one. Positions are those of the molecule and the atoms that hold it, with the vacuum along +z."}, "known_errors": ["This method's transition states missed our check against measurements: r²SCAN+rVV10 put 18 of 19, mostly of small molecules on silicon and metals, lower against the gas than experiments do, and was off by 0.38 eV on average (76% of their mean size, or 3.7 decades in a rate at 250 °C), and rev-vdW-DF2 by 0.30 eV (59%). A second check judged r²SCAN+rVV10's mean errors by pass marks that we fixed beforehand. Its measurements are mostly of small molecules, and its desorptions mostly of weakly bound ones, near 200 K. The 55 free-energy barriers to desorption from metals were 22% off, mostly too high, which passes, but is no better than guessing one value for all (rev-vdW-DF2 was 30% off, mostly too low, and misses). Without Au and Ag r²SCAN+rVV10's error is 32%, which would miss. The 31 on bare oxides and graphite were 18% off, which passes (rev-vdW-DF2 was 29% off, and misses). The 20 prefactors of desorption were 1.5 decades off, mostly too high, which only just passes, but is no better than guessing one value for all. The 16 free-energy barriers to a first reaction on metals were 26% off, mostly too low, which misses (rev-vdW-DF2 was 26% off, mostly too low, and misses). The 14 free-energy barriers to a layer's decomposition on metals were 51% off, mostly too high, which misses, and is no better than guessing one value for all (rev-vdW-DF2 was 50% off, and misses). The worst was four times too high, in a perfect layer that left its fragments no free site, and 3 more layers gave no value. The 10 chances that a precursor reacts at a collision were 4.2 decades off, too high in 8, which misses, and is no better than guessing one value for all (rev-vdW-DF2 was 4.0 decades off, too high in 8, and misses). About half of those references are our estimates from the dose that saturates a face, whereas the calculation is for its best site. The 12 chances that H₂ or CH₄ reacts at a collision with a metal were 1.6 decades off, too high in 12, which passes (rev-vdW-DF2 was 1.0 decades off, too high in 10, and passes). The 43 full layers' densities were 27% off, which misses. On metals the outcome was right for 42 of 43 molecules that react on heating, and 18 of 27 that leave whole, which misses. Another 5 of its slowest cases hadn't ended. No rate was checked for a precursor of Mo, Ru or Hf, on a native oxide, or for any precursor on a layer.", "In r²SCAN+rVV10, 39 bound states moved by 0.02 eV on average (1% of the binding), and by 0.2 eV at most. The tops of 34 fastest reactions moved by 0.11 eV (11% of the barrier): four were lower by 0.1 to 0.5 eV, and three were higher, the worst by 0.8 and 1.2 eV. Once a slower reaction's top fell by 0.5 eV, which made it the fastest. Both searches share their potentials and their rules for sites, so they can miss the same path.", "Outside the rates, energies are electronic ones, extrapolated to no smearing, with no zero-point, thermal or entropy terms and no spin–orbit coupling. They hold for this slab and coverage, and the slab's size wasn't varied for this case.", "The face is one ideal slab, without steps, defects or impurities other than any that its description names, and it carries one such molecule in each cell.", "These are calculated steps on ideal slabs, and no forecast of whether or where a film grows, even where the methods agree. A rule that we built on such steps called 22 of 50 published cases of selective deposition rightly (44%), where always saying “no selectivity” gets 25.", "The SiOCH slab may not be in its lowest form. "], "doubts": ["This is one patch of 1.5 nm² of one glass, whose sites differ from each other and from other patches'. It has strained small rings, and hollows about 5 Å deep. Its methyls are all on top, where a real low-k film also has them inside, and often pores."], "binding": {"value": {"quantity": "adsorption energy, which is negative where it binds. With its sign turned it's the barrier to desorption, if none lies in the way of adsorption", "eV": {"r²SCAN+rVV10": -1.05, "HSE06-D3(BJ)": -1.14, "optB88-vdW": -1.32, "rev-vdW-DF2": -1.02, "ωB97M-V": -1.05}, "agreement": "The slab's 5 methods with dispersion agree on the sign, and span 0.30 eV, or 29% of r²SCAN+rVV10's value."}, "relaxed_poses_above_the_lowest_in_r²SCAN+rVV10_eV": "0.00, 0.01, 0.15, 0.16, 0.35, 0.39. These are the relaxations' own energies, before any search for a lower magnetic state.", "held_by": "1 hydrogen bond between its N and the face's H", "shortest_distances_Å": {"its N to the face's H": 1.6}, "states": {"the surface alone": {"bonded_neighbours_Å": {"H107": "O106 0.96"}, "bader_charges_e": {"H107": 0.61}, "gap_eV": {"r²SCAN+rVV10": 6.29, "HSE06-D3(BJ)": 7.33}, "band_edges_from_the_vacuum_eV": {"r²SCAN+rVV10": {"highest_filled": -7.73, "lowest_empty": -1.43}, "HSE06-D3(BJ)": {"highest_filled": -8.57, "lowest_empty": -1.24}}, "dipole_e_Å": -0.13}, "the free molecule": {"bonded_neighbours_Å": {"Si110": "N133 1.73, C115 1.87, C122 1.88, C111 1.88", "N133": "C134 1.45, C132 1.45, Si110 1.73"}, "bader_charges_e": {"Si110": 3.01, "N133": -1.51}, "homo_lumo_gap_eV": {"r²SCAN+rVV10": 4.76, "HSE06-D3(BJ)": 5.12}}, "the bound molecule": {"bonded_neighbours_Å": {"H107": "O106 1.02", "Si110": "N133 1.77, C115 1.87, C111 1.87, C122 1.87", "N133": "C134 1.46, C132 1.46, Si110 1.77"}, "bader_charges_e": {"H107": 0.63, "Si110": 2.99, "N133": -1.48, "sum over the atoms from the gas": 0.1}, "gap_eV": {"r²SCAN+rVV10": 4.74, "HSE06-D3(BJ)": 5.6}, "dipole_e_Å": 0.27}}, "vibrations": {"method": "r²SCAN+rVV10, harmonic, with imaginary wavenumbers written as negative", "moving_atoms": "C8H22NSi", "zero_point_energy_less_the_reactants_eV": 0.05, "wavenumbers_per_cm": [3110, 3105, 3104, 3097, 3095, 3094, 3088, 3073, 3058, 3043, 3041, 3024, 3022, 3017, 3013, 3005, 2998, 2989, 2983, 2973, 2960, 2549, 1511, 1499, 1494, 1490, 1489, 1486, 1476, 1469, 1463, 1455, 1452, 1447, 1446, 1435, 1427, 1391, 1379, 1343, 1321, 1306, 1282, 1271, 1265, 1222, 1212, 1210, 1170, 1159, 1123, 1097, 1071, 1065, 1033, 1013, 1005, 962, 895, 883, 854, 822, 786, 749, 742, 719, 685, 672, 645, 592, 414, 404, 382, 334, 293, 275, 249, 238, 226, 218, 200, 196, 180, 163, 141, 140, 104, 103, 90, 86, 69, 49, 44, 34, 19, 13]}, "positions_Å": "O106 11.29 1.00 15.77; H107 11.35 0.40 16.59; Si110 12.67 0.25 18.91; C111 13.07 -0.86 20.36; H112 13.79 -0.39 21.03; H113 12.18 -1.09 20.95; H114 13.50 -1.81 20.02; C115 11.99 1.88 19.50; H116 11.19 1.77 20.23; H117 11.61 2.47 18.66; H118 12.78 2.47 19.97; C119 15.59 3.27 15.46; C120 15.50 1.95 16.20; C121 14.27 1.85 17.10; C122 14.19 0.51 17.85; H123 15.68 4.11 16.15; H124 14.71 3.43 14.84; H125 16.46 3.29 14.79; H126 16.40 1.78 16.81; H127 15.48 1.12 15.49; H128 13.37 1.99 16.49; H129 14.28 2.68 17.82; H130 14.28 -0.31 17.13; H131 15.07 0.41 18.50; C132 11.71 -1.83 17.38; N133 11.41 -0.50 17.91; C134 10.03 -0.42 18.37; H135 12.74 -1.89 17.05; H136 11.06 -2.05 16.52; H137 11.54 -2.62 18.13; H138 9.78 0.60 18.67; H139 9.82 -1.10 19.20; H140 9.36 -0.69 17.54"}, "reactions": [{"sort": "exchange of its NMe₂ with the face's O–H", "equation": "O–H* + SiMe₂(nBu)(NMe₂) → O–SiMe₂(nBu)* + HNMe₂", "reacting_bonds": {"where_the_path's_search_began": "at an OH bonded to one Si, with that group's own hydrogen", "bonds_to_form": ["H107–N133", "Si110–O106"], "bonds_to_break": ["O106–H107"], "bonds_free_to_break_or_stay": ["Si110–N133"]}, "outcome": "One saddle was found on the path.", "clusters": "A value “on a cluster” is the slab's in ωB97M-V, plus the named method's less ωB97M-V's on C8H25NOSi2, which is cut from each structure around the reacting atoms, with H on its 3 cut bonds. A gas is its own cluster. Those runs are the DFT code's, all-electron and scalar-relativistic, with the functionals in x2c-TZVPPall with added diffuse functions, and with no counterpoise correction. CCSD(T) is on restricted Hartree–Fock orbitals, with a frozen core and frozen natural orbitals, in x2c-TZVPPall, and MP2 adds the step to x2c-QZVPPall with diffuse functions, without extrapolating. Whatever the cluster leaves out, such as most of a molecule's binding by dispersion, stays the hybrid's. As a test of the cut, the change from r²SCAN+rVV10 to ωB97M-V in the barrier differs by 0.05 eV between cluster and slab, or 8% of that value.", "values": [{"quantity": "barrier, from the bound molecule to the highest saddle", "eV": {"r²SCAN+rVV10": 0.58, "HSE06-D3(BJ)": 0.61, "optB88-vdW": 0.52, "rev-vdW-DF2": 0.57, "ωB97M-V": 0.5}, "agreement": "The slab's 5 methods with dispersion span 0.11 eV, or 19% of r²SCAN+rVV10's value."}, {"quantity": "energy of the highest saddle, from the reactants apart", "eV": {"r²SCAN+rVV10": -0.46, "CCSD(T) on a cluster": -0.53, "HSE06-D3(BJ)": -0.53, "optB88-vdW": -0.8, "rev-vdW-DF2": -0.45, "ωB97M-V": -0.56}, "agreement": "The slab's 5 methods with dispersion agree on the sign, and span 0.35 eV, or 76% of r²SCAN+rVV10's value."}, {"quantity": "reaction energy with all the products on the surface, from the reactants apart", "eV": {"r²SCAN+rVV10": -1.55, "CCSD(T) on a cluster": -1.65, "HSE06-D3(BJ)": -1.71, "optB88-vdW": -1.82, "rev-vdW-DF2": -1.45, "ωB97M-V": -1.63}, "agreement": "The slab's 5 methods with dispersion agree on the sign, and span 0.37 eV, or 24% of r²SCAN+rVV10's value."}, {"quantity": "reaction energy with the by-product in the gas, from the reactants apart", "eV": {"r²SCAN+rVV10": -1.28, "CCSD(T) on a cluster": -1.37, "HSE06-D3(BJ)": -1.41, "optB88-vdW": -1.47, "rev-vdW-DF2": -1.19, "ωB97M-V": -1.35}, "agreement": "The slab's 5 methods with dispersion agree on the sign, and span 0.28 eV, or 22% of r²SCAN+rVV10's value."}, {"quantity": "desorption energy of the by-product, which includes the surface's relaxation afterwards, with no barrier searched for", "eV": {"r²SCAN+rVV10": 0.27, "CCSD(T) on a cluster": 0.28, "HSE06-D3(BJ)": 0.3, "optB88-vdW": 0.35, "rev-vdW-DF2": 0.26, "ωB97M-V": 0.28}, "agreement": "The slab's 5 methods with dispersion agree on the sign, and span 0.09 eV, or 33% of r²SCAN+rVV10's value."}], "states": [{"state": "the path's start", "is": "a minimum", "energy_eV": -1.05, "lengths_Å": {"H107–N133": 1.6, "Si110–O106": 3.53, "O106–H107": 1.02, "Si110–N133": 1.77}, "bonded_neighbours_Å": {"O106": "H107 1.02, Si71 1.59", "H107": "O106 1.02", "Si110": "N133 1.77, C115 1.87, C111 1.87, C122 1.87", "N133": "C134 1.46, C132 1.46, Si110 1.77"}, "bader_charges_e": {"O106": -1.52, "H107": 0.63, "Si110": 2.99, "N133": -1.48, "sum over the atoms from the gas": 0.09}, "gap_eV": {"r²SCAN+rVV10": 4.75, "HSE06-D3(BJ)": 5.6}, "dipole_e_Å": 0.27}, {"state": "the saddle", "is": "a saddle", "energy_eV": -0.46, "lengths_Å": {"H107–N133": 1.04, "Si110–O106": 2.36, "O106–H107": 1.76, "Si110–N133": 1.9}, "angles_deg": {"O106–H107–N133": 123, "Si110–N133–H107": 95, "H107–O106–Si110": 64, "N133–Si110–O106": 70}, "imaginary_wavenumber_per_cm": 93, "bonded_neighbours_Å": {"O106": "Si71 1.56", "H107": "N133 1.04", "Si110": "C115 1.86, C122 1.87, C111 1.90, N133 1.90", "N133": "H107 1.04, C132 1.48, C134 1.48, Si110 1.90"}, "bader_charges_e": {"O106": -1.6, "H107": 0.48, "Si110": 2.96, "N133": -1.33}, "gap_eV": {"r²SCAN+rVV10": 5.14, "HSE06-D3(BJ)": 5.98}, "dipole_e_Å": 0.49}, {"state": "the path's end", "is": "a minimum", "energy_eV": -1.55, "lengths_Å": {"H107–N133": 1.01, "Si110–O106": 1.66, "O106–H107": 5.86, "Si110–N133": 5.21}, "bonded_neighbours_Å": {"O106": "Si71 1.59, Si110 1.66", "H107": "N133 1.01", "Si110": "O106 1.66, C111 1.86, C115 1.86, C122 1.86", "N133": "H107 1.01, C134 1.45, C132 1.45"}, "bader_charges_e": {"O106": -1.69, "H107": 0.37, "Si110": 3.05, "N133": -1.05}, "gap_eV": {"r²SCAN+rVV10": 3.8, "HSE06-D3(BJ)": 4.78}, "dipole_e_Å": -0.11}, {"state": "the surface after the step", "is": "a minimum", "lengths_Å": {"Si110–O106": 1.65}, "bonded_neighbours_Å": {"O106": "Si71 1.59, Si110 1.65", "Si110": "O106 1.65, C111 1.86, C115 1.86, C122 1.86"}, "bader_charges_e": {"O106": -1.69, "Si110": 3.05}, "gap_eV": {"r²SCAN+rVV10": 5.35, "HSE06-D3(BJ)": 6.21}, "band_edges_from_the_vacuum_eV": {"r²SCAN+rVV10": {"highest_filled": -6.58, "lowest_empty": -1.23}, "HSE06-D3(BJ)": {"highest_filled": -7.21, "lowest_empty": -1.0}}, "dipole_e_Å": 0.0}, {"state": "the leaving gas", "is": "a molecule of C₂H₇N", "lengths_Å": {"H107–N133": 1.01}, "bonded_neighbours_Å": {"H107": "N133 1.01", "N133": "H107 1.01, C132 1.45, C134 1.45"}, "bader_charges_e": {"H107": 0.34, "N133": -1.03}, "homo_lumo_gap_eV": {"r²SCAN+rVV10": 5.15, "HSE06-D3(BJ)": 5.6}}], "vibrations_at_its_top": {"method": "r²SCAN+rVV10, harmonic, with imaginary wavenumbers written as negative", "moving_atoms": "C8H22NOSi", "zero_point_energy_less_the_reactants_eV": 0.14, "wavenumbers_per_cm": [3145, 3142, 3139, 3138, 3118, 3104, 3102, 3101, 3097, 3075, 3072, 3058, 3047, 3042, 3032, 3030, 3027, 3004, 3002, 3000, 2989, 2971, 1511, 1506, 1504, 1499, 1494, 1486, 1484, 1470, 1467, 1463, 1458, 1452, 1443, 1439, 1429, 1427, 1393, 1374, 1332, 1319, 1309, 1273, 1266, 1258, 1238, 1225, 1214, 1144, 1116, 1098, 1065, 1051, 1041, 1028, 1021, 925, 899, 895, 882, 863, 821, 792, 750, 737, 720, 690, 674, 633, 554, 448, 408, 376, 331, 325, 312, 289, 279, 277, 241, 235, 233, 216, 209, 180, 160, 142, 124, 121, 104, 97, 88, 76, 62, 46, 41, 24, -91]}, "positions_Å": {"the saddle": "Si71 10.42 0.68 14.55; O106 11.35 0.69 15.80; H107 11.55 -0.90 16.51; Si110 12.18 0.65 18.01; C111 12.61 0.30 19.82; H112 13.00 1.22 20.25; H113 11.74 0.02 20.43; H114 13.38 -0.47 19.96; C115 10.93 2.03 18.16; H116 9.91 1.64 18.05; H117 11.07 2.75 17.35; H118 11.01 2.53 19.12; C119 15.79 3.65 15.29; C120 15.46 2.27 15.83; C121 14.10 2.21 16.52; C122 13.82 0.84 17.14; H123 15.88 4.39 16.09; H124 15.01 4.00 14.60; H125 16.73 3.65 14.73; H126 16.24 1.95 16.54; H127 15.48 1.54 15.02; H128 13.31 2.44 15.80; H129 14.05 2.99 17.30; H130 13.87 0.09 16.34; H131 14.63 0.59 17.84; C132 12.40 -2.19 17.95; N133 11.53 -1.07 17.54; C134 10.12 -1.32 17.88; H135 13.43 -1.97 17.67; H136 12.09 -3.10 17.44; H137 12.33 -2.32 19.03; H138 9.50 -0.56 17.41; H139 9.99 -1.28 18.97; H140 9.82 -2.30 17.51", "the surface after the step": "Si71 10.32 0.70 14.51; O106 11.15 0.92 15.84; Si110 12.07 0.46 17.14; C111 11.69 -1.32 17.53; H112 12.34 -1.71 18.31; H113 10.66 -1.43 17.88; H114 11.80 -1.96 16.65; C115 11.59 1.57 18.55; H116 10.53 1.47 18.78; H117 11.78 2.62 18.30; H118 12.15 1.34 19.45; C119 15.89 3.76 15.27; C120 15.57 2.32 15.65; C121 14.16 2.15 16.19; C122 13.85 0.71 16.64; H123 15.90 4.41 16.15; H124 15.14 4.15 14.58; H125 16.85 3.83 14.77; H126 16.29 1.95 16.39; H127 15.69 1.67 14.78; H128 13.44 2.46 15.42; H129 14.00 2.83 17.04; H130 14.06 0.02 15.81; H131 14.52 0.41 17.45"}}], "rates": {"about": "Rates are by transition-state theory, from each named method's energies on r²SCAN+rVV10's structures, with a value for each temperature. The spread is the range of the methods' logarithms. rev-vdW-DF2 and optB88-vdW are close kin, so their agreement shows little. Gases are ideal, with their translation, rigid rotation, symmetry number and spin. Calculated vibrations are r²SCAN+rVV10's harmonic ones, of the whole molecule and of the surface's light atoms that it engages. A small imaginary one counts as real, and any under 50 cm⁻¹ is raised to that. Every site is taken to cover 0.2 nm², to match the calculated one, to ignore its neighbours and to trap each molecule that strikes it while it's empty. Desorption follows from that by detailed balance. “At once” marks a constant over kT/h, about 10¹³ s⁻¹, where this theory fails and no spread is given. A reaction's rate is how fast an unreacted site is converted for good, if that were its only reaction. A product can fall back until its by-product leaves, or until a further step uses it up, which is assumed to take a second. Only the time that a site spends unreacted is counted, so a rate can exceed that step's. The rate includes the wait for a molecule, so it can't exceed the collisions, and methods that all reach that limit may still differ on the barrier. Tunnelling, other conformers and a weakly bound molecule's free gliding are left out, so the spread isn't the whole error. These are single steps on an ideal face, and not rates of growth.", "celsius": [150, 250, 350, 450], "gas_pressure_Pa": 10, "log10_collisions_with_a_site_per_second": [4.3, 4.3, 4.2, 4.2], "the_whole_molecule": {"vibrations": "calculated", "entropy_of_adsorption_J_per_mol_K_at_250_C_and_1_bar": -213, "desorption": {"log10_prefactor_per_second_at_250_C": 19.2, "arrhenius_activation_energy_eV_at_250_C": {"r²SCAN+rVV10": 0.96, "rev-vdW-DF2": 0.92, "optB88-vdW": 1.23, "HSE06-D3(BJ)": 1.05, "ωB97M-V": 0.96}, "log10_rate_constant_per_second": {"r²SCAN+rVV10": [7.8, 10.0, 11.4, 12.5], "rev-vdW-DF2": [8.1, 10.3, 11.7, 12.7], "optB88-vdW": [4.5, 7.4, 9.2, 10.6], "HSE06-D3(BJ)": [6.7, 9.1, 10.7, 11.8], "ωB97M-V": [7.7, 9.9, 11.4, 12.4], "spread": [3.6, 2.9, 2.5, 2.1]}}, "log10_share_of_sites_taken_if_it_did_not_react": {"r²SCAN+rVV10": [-3.5, -5.7, -7.2, -8.3], "rev-vdW-DF2": [-3.8, -6.0, -7.5, -8.5], "optB88-vdW": [-0.4, -3.1, -5.0, -6.4], "HSE06-D3(BJ)": [-2.4, -4.8, -6.5, -7.7], "ωB97M-V": [-3.4, -5.6, -7.2, -8.2], "spread": [3.4, 2.9, 2.5, 2.1]}}, "reactions": [{"equation": "O–H* + SiMe₂(nBu)(NMe₂) → O–SiMe₂(nBu)* + HNMe₂", "vibrations": "calculated", "over_its_transition_state_from_the_bound_molecule": {"log10_prefactor_per_second_at_250_C": 11.4, "arrhenius_activation_energy_eV_at_250_C": {"r²SCAN+rVV10": 0.66, "rev-vdW-DF2": 0.64, "optB88-vdW": 0.6, "HSE06-D3(BJ)": 0.68, "ωB97M-V": 0.57}, "log10_rate_constant_per_second": {"r²SCAN+rVV10": [3.5, 5.0, 6.0, 6.8], "rev-vdW-DF2": [3.7, 5.2, 6.2, 6.9], "optB88-vdW": [4.3, 5.7, 6.6, 7.2], "HSE06-D3(BJ)": [3.3, 4.8, 5.9, 6.6], "ωB97M-V": [4.6, 5.9, 6.8, 7.4], "spread": [1.3, 1.1, 0.9, 0.8]}}, "log10_reverse_rate_constant_per_second": {"r²SCAN+rVV10": [-3.3, -0.8, 0.9, 2.2], "rev-vdW-DF2": [-2.3, 0.1, 1.6, 2.8], "optB88-vdW": [-2.6, -0.2, 1.4, 2.6], "HSE06-D3(BJ)": [-4.5, -1.7, 0.2, 1.5], "ωB97M-V": [-3.2, -0.7, 1.0, 2.2], "spread": [2.2, 1.8, 1.4, 1.3]}, "desorption_of_its_by_product": {"log10_rate_constant_per_second": {"r²SCAN+rVV10": ["at once", "at once", "at once", "at once"], "rev-vdW-DF2": ["at once", "at once", "at once", "at once"], "optB88-vdW": [12.4, 13.0, "at once", "at once"], "HSE06-D3(BJ)": ["at once", "at once", "at once", "at once"], "ωB97M-V": ["at once", "at once", "at once", "at once"]}}, "log10_chance_that_a_colliding_molecule_reacts_before_it_leaves": {"r²SCAN+rVV10": [-4.2, -4.9, -5.4, -5.7], "rev-vdW-DF2": [-4.4, -5.1, -5.5, -5.8], "optB88-vdW": [-0.4, -1.7, -2.7, -3.3], "HSE06-D3(BJ)": [-3.4, -4.3, -4.8, -5.2], "ωB97M-V": [-3.1, -4.0, -4.6, -5.0], "spread": [4.0, 3.4, 2.8, 2.5]}, "log10_rate_per_site_per_second": {"r²SCAN+rVV10": [0.1, -0.7, -1.2, -1.5], "rev-vdW-DF2": [-0.1, -0.8, -1.3, -1.6], "optB88-vdW": [3.7, 2.6, 1.6, 0.8], "HSE06-D3(BJ)": [0.9, 0.0, -0.6, -1.0], "ωB97M-V": [1.2, 0.2, -0.4, -0.8], "spread": [3.8, 3.4, 2.9, 2.4]}}]}, "run_times": ["placing of the adsorbate's starts, by geometry alone: 9 s on 4 vCPUs (Intel Xeon).", "relaxations with a learned potential, and not DFT, 2 runs (140 atoms): 3 to 25 s each on one shared H100.", "anneals by molecular dynamics, and relaxations with a learned potential, and not DFT, 2 runs (130 to 140 atoms): 45 to 58 s each on one shared H100.", "search for poses with the learned potential PET-MAD-S 1.6.0 and D3 (140 atoms): 1,385 s on 16 vCPUs (AMD EPYC).", "r²SCAN+rVV10 relaxation, with the learned potential PET-MAD choosing the steps, 11 runs (109 to 140 atoms): 38 to 91 s each on 16 vCPUs (AMD EPYC, Intel Xeon).", "r²SCAN+rVV10 single point, with a search for lower electronic states, 9 runs (109 to 140 atoms): 52 to 296 s each on 16 vCPUs (AMD EPYC, Intel Xeon).", "r²SCAN+rVV10 relaxation of a molecule in the DFT code, with the learned potential PET-MAD choosing the steps (31 atoms): 46 s on 16 vCPUs (AMD EPYC).", "r²SCAN+rVV10 single point of a molecule in the DFT code, with a search for lower electronic states (31 atoms): 41 s on 16 vCPUs (AMD EPYC).", "search for the step's paths with the learned potential PET-MAD and D3(BJ) (140 atoms): 2,207 s on 32 vCPUs (Intel Xeon).", "first guesses at the step's saddles with the learned potential PET-MAD and D3(BJ) (140 atoms): 411 s on 16 vCPUs (AMD EPYC).", "searches for saddles and their ends with a learned potential, and not DFT, 3 runs (140 atoms): 43 to 106 s each on one shared H100.", "turning groups about their bonds, with no energies: 4 s on 4 vCPUs (AMD EPYC).", "checks of the proposed structures with the learned potential PET-MAD and D3(BJ) (140 atoms): 272 s on 8 vCPUs (Intel Xeon).", "r²SCAN+rVV10 search for saddles and their ends in the DFT code, with the learned potential PET-MAD choosing the steps (140 atoms): 4,361 s on 32 vCPUs (Intel Xeon).", "r²SCAN+rVV10 relaxation of a molecule in the DFT code, with the learned potential PET-MAD choosing the steps (10 atoms): 41 s on 8 vCPUs (Intel Xeon).", "r²SCAN+rVV10 single point of a molecule in the DFT code, with a search for lower electronic states (10 atoms): 40 s on 8 vCPUs (Intel Xeon).", "rev-vdW-DF2 single point of a molecule in the DFT code, with a search for lower electronic states (31 atoms): 22 s on 16 vCPUs (AMD EPYC).", "optB88-vdW single point of a molecule in the DFT code, with a search for lower electronic states (31 atoms): 18 s on 16 vCPUs (AMD EPYC).", "HSE06-D3(BJ) single point of a molecule in the DFT code, with a search for lower electronic states (31 atoms): 12 s on one H100.", "ωB97M-V single point of a molecule in the DFT code, with a search for lower electronic states (31 atoms): 17 s on one H100.", "rev-vdW-DF2 single point of a molecule in the DFT code, with a search for lower electronic states (10 atoms): 25 s on 8 vCPUs (Intel Xeon).", "optB88-vdW single point of a molecule in the DFT code, with a search for lower electronic states (10 atoms): 26 s on 8 vCPUs (Intel Xeon).", "HSE06-D3(BJ) single point of a molecule in the DFT code, with a search for lower electronic states (10 atoms): 28 s on 8 vCPUs (Intel Xeon).", "ωB97M-V single point of a molecule in the DFT code, with a search for lower electronic states (10 atoms): 74 s on 8 vCPUs (Intel Xeon).", "rev-vdW-DF2 single point, with a search for lower electronic states, 2 runs (109 to 140 atoms): 49 to 50 s each on 16 vCPUs (AMD EPYC).", "optB88-vdW single point, with a search for lower electronic states, 2 runs (109 to 140 atoms): 37 to 51 s each on 16 vCPUs (AMD EPYC).", "HSE06-D3(BJ) single point, with a search for lower electronic states (109 atoms): 16 s on one H200.", "ωB97M-V single point, with a search for lower electronic states (109 atoms): 30 s on one H200.", "rev-vdW-DF2 single points on 4 structures in the DFT code, with a search for lower electronic states (140 atoms): 534 s on 16 vCPUs (Intel Xeon).", "optB88-vdW single points on 4 structures in the DFT code, with a search for lower electronic states (140 atoms): 574 s on 16 vCPUs (Intel Xeon).", "HSE06-D3(BJ) single points on 4 structures in the DFT code, with a search for lower electronic states (140 atoms): 1,283 s on 16 vCPUs (Intel Xeon).", "ωB97M-V single points on 4 structures in the DFT code, with a search for lower electronic states (140 atoms): 2,758 s on 16 vCPUs (AMD EPYC).", "r²SCAN+rVV10 force constants by finite differences in the DFT code, 20 runs (31 to 140 atoms): 84 to 2,574 s each on 16 vCPUs (AMD EPYC, Intel Xeon).", "HSE06-D3(BJ) single point, with a search for lower electronic states (140 atoms): 264 s on 16 vCPUs (Intel Xeon).", "ωB97M-V single point, with a search for lower electronic states (140 atoms): 1,141 s on 16 vCPUs (Intel Xeon).", "r²SCAN+rVV10 force constants by finite differences in the DFT code (10 atoms): 545 s on 8 vCPUs (Intel Xeon).", "single points of a molecule or a capped cluster in HSE06-D3(BJ), ωB97M-V, r²SCAN+rVV10, in a triple-zeta basis, in the DFT code, 7 runs (6 to 37 atoms): 6 to 171 s each on 8 vCPUs (AMD EPYC, Intel Xeon).", "CCSD(T) of a molecule or a capped cluster in a triple-zeta basis, with MP2 in a quadruple-zeta one, in the DFT code, 2 runs (6 to 10 atoms): 9 to 28 s each on 8 vCPUs (AMD EPYC, Intel Xeon).", "CCSD(T) of a molecule or a capped cluster in a triple-zeta basis, with MP2 in a quadruple-zeta one, in the DFT code, 4 runs (31 to 37 atoms): 292 to 1,264 s each on 32 vCPUs (Intel Xeon).", "CCSD(T) of a molecule or a capped cluster in a triple-zeta basis, with MP2 in a quadruple-zeta one, in the DFT code (27 atoms): 188 s on 16 vCPUs (AMD EPYC)."]}